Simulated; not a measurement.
{"material": "amorphous SiO₂/largely crystalline HfO₂ with an oxide layer of 50% Ce and 50% Ge", "family": "dipole layers between amorphous silica and largely crystalline hafnia", "design": {"dopant": "Ge", "codopant": "Ce", "share": 50}, "added_cations_1e14_per_cm2": {"Ce": 3.63, "Ge": 3.63}, "method": "Learned potentials made this structure. NEP89 quenched the two films, and PET-MAD relaxed them, and then, with every mass set to 25 u, melted the middle of the stack at 5000 K, held it at 3200 K for 4.5 ps, cooled it to 1400 K in 9 ps and then to 100 K, and relaxed it. r²SCAN at 500 eV (PAW, Γ point, dipole correction) then relaxed it for up to 12 steps, towards 0.12 eV/Å. Atoms tagged 0 stayed where the potentials put them, and those tagged 2 moved as one body. The undoped stacks' and crystalline oxides' values were calculated beforehand in the DFT code, with the same PAW files. A threshold shift is the vacuum step of a blank, which is the same stack with a layer of HfO₂, less this stack's.", "check_against_measurements": "This method missed its check: for six elements, differences between mean shifts were 0.32 V off, where 0.25 was allowed and predicting no change gives 0.44. That supports a large change's direction, and not its size. The other quantities are unchecked. No measured shift was compared for Ce. No measured shift was compared for Ge.", "limits": "There is no silicon channel, gate metal or fixed charge, and the layer was put at the interface by hand. The potentials have no explicit long-range electrostatics. PET-MAD's energies favour large dipoles more than r²SCAN's do, so it probably exaggerates differences between layers. The slab's free faces can set its gap. The melt's height is fixed by an assumed volume for each oxide, which the added thickness mostly repeats.", "note": "This is one small glass. Its step scatters from glass to glass by 0.6 to 1.2 V, depending on the layer, so only the mean of many is a prediction. A state's shares are as the DFT code divides it among the atoms, and another division would give other shares.", "zero_of_the_shifts": "The blank only adds HfO₂ to HfO₂, which should shift nothing, yet its vacuum step lies 0.26 ± 0.05 V from that of the stack with no layer, for an unknown cause. So the zero of these shifts is unsure by about that much, and those from the blank were mostly more negative than the measured ones.", "threshold_shift_of_all_cells_V": {"mean": -0.392, "standard_error": 0.061, "cells": 122, "mean_from_the_stack_with_no_layer": -0.126}, "left_out_of_the_mean_because": "the gap was under 0.2 eV", "r2SCAN": {"vacuum_step_hafnia_less_silica_eV": 0.654, "slab_gap_eV": 0.022, "highest_filled_state_shares": {"Si": 0.0, "O": 0.95, "Hf": 0.05, "Ce": 0.0, "Ge": 0.0}, "lowest_empty_state_shares": {"Si": 0.0, "O": 0.03, "Hf": 0.0, "Ce": 0.97, "Ge": 0.0}, "threshold_shift_V": -2.432, "largest_force_left_eV_per_angstrom": 0.094, "dopants": {"Ce": {"effective_coordination_number": 4.58, "oxygen_bond_angstrom": 2.213, "share_of_its_oxygens_on_Si": 0.5, "share_of_its_oxygens_on_Hf": 0.39}, "Ge": {"effective_coordination_number": 3.96, "oxygen_bond_angstrom": 1.744, "share_of_its_oxygens_on_Si": 0.47, "share_of_its_oxygens_on_Hf": 0.27}}, "Si_O_Si_bridges": 38, "oxygens_on_one_Si": 20, "O_O_bonds": 0}, "structure_from_the_learned_potentials": {"cell_angstrom": [10.5, 10.5, 30.0], "elements": "Si O O Si O O O O O O O O O O Si O O O O Si O Si O Si O O O Si O O Si O Si Si O O O O O Si O O Si Si Si Si Si O O O O O O Si Si O O O Si Si Si Si O O O O O O Si Si O O O O O Hf O O Hf Hf O O O Hf Hf O Hf O Hf O O Hf O O O O O O O O O O Hf Hf O Hf O Hf Hf Hf O O Hf O O O O O O O O Hf O O O O O O Hf O O Hf O Hf Hf O Hf O Hf Hf Hf O O O Ce O O Ge Ce O O O O O O Ge O O Ge O Ce O O Ce Ge O O O", "tags": "011000001100101101111111010100100110011011101011111001101100001100000110122221121212221222111222221221211121111121112211121121211222111122212122111111111111111111111111", "positions_angstrom": [[5.218, 5.362, 8.248], [3.38, 4.389, 11.382], [8.437, 3.748, 9.675], [4.324, 3.213, 6.359], [1.137, 1.319, 6.175], [6.629, 0.207, 6.377], [0.399, 10.289, 8.329], [4.559, 6.758, 7.689], [0.552, 4.35, 9.791], [3.825, 2.054, 12.574], [2.836, 3.386, 5.717], [2.194, 7.564, 6.905], [0.971, 8.666, 10.295], [7.838, 1.337, 8.495], [1.072, 2.856, 9.477], [9.373, 6.126, 10.396], [4.456, 1.588, 6.488], [8.995, 9.392, 9.89], [5.758, 8.155, 13.097], [6.511, 9.018, 16.872], [5.248, 5.525, 9.85], [4.499, 9.713, 9.657], [5.67, 4.998, 12.496], [6.945, 4.417, 13.342], [0.028, 6.51, 5.757], [5.894, 0.387, 13.8], [10.154, 7.907, 7.91], [8.597, 6.383, 11.795], [5.563, 3.87, 5.483], [4.366, 4.037, 7.782], [2.705, 3.018, 11.952], [4.326, 9.26, 6.536], [7.028, 4.199, 6.185], [9.58, 4.902, 9.384], [9.283, 7.488, 12.761], [3.38, 8.829, 8.901], [7.637, 2.713, 6.393], [5.636, 8.837, 10.407], [5.591, 3.094, 10.635], [1.472, 2.885, 6.454], [3.462, 9.382, 13.646], [7.232, 7.056, 11.275], [6.517, 8.405, 11.694], [0.607, 7.782, 6.587], [2.358, 8.727, 14.697], [0.201, 0.11, 6.708], [8.818, 10.296, 11.237], [8.275, 5.044, 12.634], [6.616, 1.665, 20.128], [4.532, 5.804, 16.654], [6.969, 2.791, 13.153], [1.792, 2.91, 8.045], [9.182, 0.542, 6.396], [4.981, 4.526, 11.101], [8.653, 2.149, 9.612], [9.522, 5.233, 7.806], [8.192, 1.319, 10.942], [2.001, 2.244, 10.657], [10.381, 8.952, 9.142], [7.81, 1.194, 6.893], [5.103, 0.162, 6.929], [3.623, 8.076, 7.476], [10.237, 1.942, 9.426], [7.516, 9.674, 11.984], [5.194, 0.178, 8.537], [0.514, 9.245, 5.872], [6.644, 5.122, 7.48], [0.252, 3.848, 5.98], [9.777, 5.136, 6.219], [3.035, 5.913, 16.111], [1.875, 8.665, 18.066], [8.309, 4.967, 5.497], [4.106, 1.731, 20.516], [5.417, 8.448, 22.692], [5.418, 5.729, 22.508], [1.92, 6.984, 24.09], [1.919, 5.73, 22.508], [1.742, 3.488, 19.314], [8.748, 5.182, 19.76], [5.415, 1.728, 24.081], [7.584, 10.088, 16.182], [3.665, 0.435, 24.446], [0.109, 1.936, 21.126], [7.166, 9.566, 22.978], [0.167, 4.321, 22.995], [1.914, 3.203, 22.699], [2.013, 8.628, 20.108], [7.163, 2.876, 24.515], [8.914, 1.728, 24.084], [8.916, 3.207, 22.703], [7.167, 4.99, 18.376], [1.914, 5.414, 20.366], [8.838, 0.397, 19.483], [7.166, 8.13, 24.512], [1.91, 0.48, 22.494], [8.921, 5.735, 22.514], [8.913, 0.481, 22.495], [1.919, 8.45, 22.691], [3.079, 6.981, 20.262], [0.164, 2.875, 24.517], [5.415, 0.478, 22.494], [10.279, 7.358, 15.643], [3.666, 4.318, 22.988], [1.994, 1.911, 20.658], [0.036, 4.74, 20.927], [8.831, 8.846, 20.183], [3.668, 8.132, 24.51], [2.163, 0.156, 17.521], [5.363, 3.306, 20.29], [0.329, 7.183, 17.658], [8.247, 7.027, 20.016], [3.639, 4.295, 20.925], [5.417, 6.982, 24.09], [2.805, 4.74, 14.984], [0.171, 9.212, 20.922], [1.876, 5.793, 17.226], [7.163, 0.434, 24.451], [3.67, 5.687, 24.463], [3.776, 9.532, 20.822], [9.482, 8.763, 18.135], [1.835, 0.329, 19.513], [3.668, 9.567, 22.974], [9.257, 3.127, 19.097], [2.862, 7.342, 15.309], [7.168, 5.687, 24.468], [5.253, 2.217, 16.012], [8.918, 8.453, 22.7], [7.063, 9.546, 20.906], [8.707, 2.065, 20.667], [5.417, 3.202, 22.696], [0.175, 5.688, 24.471], [1.913, 1.728, 24.082], [7.013, 7.491, 16.687], [5.394, 0.02, 20.044], [6.473, 5.616, 16.741], [7.346, 3.986, 20.88], [0.168, 9.569, 22.976], [0.162, 0.434, 24.451], [8.92, 6.985, 24.096], [9.051, 0.194, 17.576], [7.166, 4.321, 22.993], [0.674, 6.965, 19.635], [3.664, 2.876, 24.512], [0.172, 8.131, 24.51], [7.103, 1.845, 15.3], [3.824, 0.052, 10.839], [9.841, 5.427, 17.981], [5.144, 9.379, 14.192], [5.712, 1.377, 11.81], [6.303, 9.508, 18.381], [4.195, 0.568, 18.08], [0.119, 3.694, 15.44], [10.183, 0.022, 12.031], [1.935, 9.876, 15.671], [0.314, 0.96, 17.299], [4.203, 2.224, 17.414], [5.157, 9.11, 15.892], [2.528, 2.211, 16.929], [1.25, 4.298, 14.312], [1.214, 8.432, 13.532], [1.753, 10.029, 11.737], [1.501, 3.171, 13.0], [6.939, 4.634, 14.952], [0.357, 3.382, 17.586], [0.01, 7.172, 13.972], [8.472, 2.038, 16.72], [4.875, 3.477, 18.381], [0.635, 5.663, 13.392]]}, "structure_after_r2SCAN": {"cell_angstrom": [10.5, 10.5, 30.0], "elements": "Si O O Si O O O O O O O O O O Si O O O O Si O Si O Si O O O Si O O Si O Si Si O O O O O Si O O Si Si Si Si Si O O O O O O Si Si O O O Si Si Si Si O O O O O O Si Si O O O O O Hf O O Hf Hf O O O Hf Hf O Hf O Hf O O Hf O O O O O O O O O O Hf Hf O Hf O Hf Hf Hf O O Hf O O O O O O O O Hf O O O O O O Hf O O Hf O Hf Hf O Hf O Hf Hf Hf O O O Ce O O Ge Ce O O O O O O Ge O O Ge O Ce O O Ce Ge O O O", "tags": "011000001100101101111111010100100110011011101011111001101100001100000110122221121212221222111222221221211121111121112211121121211222111122212122111111111111111111111111", "positions_angstrom": [[5.218, 5.362, 8.248], [3.319, 4.397, 11.351], [8.407, 3.753, 9.673], [4.324, 3.213, 6.359], [1.137, 1.319, 6.175], [6.629, 0.207, 6.377], [0.399, 10.289, 8.329], [4.559, 6.758, 7.689], [0.526, 4.358, 9.787], [3.72, 2.07, 12.594], [2.836, 3.386, 5.717], [2.194, 7.564, 6.905], [0.963, 8.686, 10.305], [7.838, 1.337, 8.495], [1.043, 2.863, 9.469], [9.308, 6.121, 10.407], [4.456, 1.588, 6.488], [8.982, 9.393, 9.881], [5.685, 8.19, 13.104], [6.111, 9.011, 16.974], [5.23, 5.511, 9.845], [4.475, 9.735, 9.658], [5.59, 4.997, 12.484], [6.849, 4.419, 13.352], [0.028, 6.51, 5.757], [5.755, 0.403, 13.863], [10.154, 7.907, 7.91], [8.511, 6.378, 11.8], [5.563, 3.87, 5.483], [4.366, 4.037, 7.782], [2.624, 3.054, 11.956], [4.326, 9.26, 6.536], [7.028, 4.199, 6.185], [9.55, 4.906, 9.39], [9.163, 7.511, 12.75], [3.38, 8.829, 8.901], [7.637, 2.713, 6.393], [5.6, 8.864, 10.42], [5.53, 3.072, 10.647], [1.472, 2.885, 6.454], [3.33, 9.356, 13.594], [7.149, 7.058, 11.27], [6.468, 8.418, 11.709], [0.607, 7.782, 6.587], [2.224, 8.763, 14.703], [0.201, 0.11, 6.708], [8.77, 10.3, 11.224], [8.185, 5.037, 12.643], [6.176, 1.588, 20.197], [4.262, 5.845, 16.697], [6.853, 2.79, 13.216], [1.792, 2.91, 8.045], [9.182, 0.542, 6.396], [4.924, 4.513, 11.088], [8.626, 2.156, 9.62], [9.522, 5.233, 7.806], [8.148, 1.324, 10.94], [1.956, 2.247, 10.656], [10.381, 8.952, 9.142], [7.81, 1.194, 6.893], [5.103, 0.162, 6.929], [3.623, 8.076, 7.476], [10.21, 1.95, 9.408], [7.473, 9.684, 11.987], [5.194, 0.178, 8.537], [0.514, 9.245, 5.872], [6.644, 5.122, 7.48], [0.252, 3.848, 5.98], [9.777, 5.136, 6.219], [2.78, 5.93, 16.111], [1.492, 8.652, 18.088], [8.309, 4.967, 5.497], [3.663, 1.641, 20.622], [4.967, 8.357, 22.755], [4.968, 5.638, 22.57], [1.47, 6.893, 24.152], [1.469, 5.639, 22.57], [1.269, 3.436, 19.368], [8.328, 5.084, 19.734], [4.965, 1.637, 24.144], [7.144, 10.185, 16.401], [3.215, 0.344, 24.508], [-0.33, 1.853, 21.181], [6.716, 9.475, 23.041], [-0.283, 4.23, 23.058], [1.464, 3.112, 22.762], [1.579, 8.614, 20.155], [6.713, 2.784, 24.578], [8.464, 1.637, 24.146], [8.466, 3.116, 22.765], [6.889, 4.892, 18.234], [1.485, 5.336, 20.442], [8.383, 0.323, 19.505], [6.716, 8.039, 24.574], [1.46, 0.389, 22.557], [8.47, 5.644, 22.576], [8.463, 0.39, 22.557], [1.468, 8.359, 22.754], [2.642, 6.922, 20.274], [-0.286, 2.784, 24.579], [4.965, 0.386, 22.556], [10.015, 7.453, 15.645], [3.216, 4.227, 23.05], [1.565, 1.864, 20.73], [-0.426, 4.692, 20.967], [8.39, 8.771, 20.238], [3.218, 8.041, 24.573], [1.87, 0.134, 17.573], [4.919, 3.212, 20.424], [-0.001, 7.139, 17.677], [7.861, 6.947, 19.964], [3.161, 4.196, 20.994], [4.967, 6.891, 24.153], [2.628, 4.722, 15.01], [-0.271, 9.143, 20.963], [1.563, 5.843, 17.158], [6.713, 0.343, 24.513], [3.22, 5.596, 24.525], [3.336, 9.438, 20.877], [9.119, 8.705, 18.169], [1.454, 0.289, 19.556], [3.217, 9.476, 23.037], [8.858, 3.035, 19.13], [2.639, 7.333, 15.253], [6.718, 5.596, 24.531], [4.926, 2.38, 16.099], [8.468, 8.362, 22.763], [6.633, 9.46, 20.965], [8.274, 1.997, 20.717], [4.967, 3.111, 22.759], [-0.275, 5.597, 24.534], [1.463, 1.637, 24.145], [6.74, 7.544, 16.692], [4.966, -0.064, 20.14], [6.199, 5.674, 16.686], [6.921, 3.94, 20.898], [-0.282, 9.478, 23.039], [-0.288, 0.342, 24.514], [8.47, 6.894, 24.159], [8.768, 0.116, 17.642], [6.716, 4.23, 23.056], [0.308, 6.916, 19.657], [3.214, 2.785, 24.574], [-0.279, 8.04, 24.572], [6.798, 1.929, 15.459], [3.783, 0.076, 10.829], [9.548, 5.354, 17.993], [5.0, 9.38, 14.193], [5.642, 1.398, 11.885], [5.741, 9.329, 18.485], [3.865, 0.624, 18.123], [-0.095, 3.709, 15.383], [10.136, 0.043, 12.008], [1.899, 9.941, 15.673], [0.021, 0.872, 17.293], [3.832, 2.294, 17.482], [4.847, 9.094, 15.877], [2.162, 2.232, 16.989], [1.076, 4.324, 14.309], [1.034, 8.541, 13.564], [1.707, 10.045, 11.776], [1.386, 3.253, 12.949], [6.765, 4.678, 14.948], [-0.031, 3.314, 17.563], [-0.136, 7.237, 13.999], [8.311, 2.034, 16.701], [4.436, 3.502, 18.536], [0.543, 5.752, 13.422]]}, "run_times": ["melt and quench of 2 cells with the learned potential PET-MAD, 64 runs (168 atoms): 2,917 to 5,629 s each on 4 vCPUs (AMD EPYC, Intel Xeon).", "r²SCAN relaxation, 128 runs (168 atoms): 474 to 12,619 s each on 16 vCPUs (AMD EPYC, Intel Xeon).", "HSE06 single point, 4 runs (168 atoms): 518 to 1,249 s each on 16 vCPUs (AMD EPYC, Intel Xeon)."]}